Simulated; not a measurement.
{"formula": "RhZnAl4", "space_group": "I4_1/amd", "property": "orbital make-up of the electronic states", "method": {"name": "r²SCAN, with Löwdin's projections of the states", "program": "our DFT code", "known_error": "In our tests on 61 crystals, our DFT code and VASP agreed within 0.05 eV on a centre and 1 point on a share nine times in ten, but another choice of orbitals often changes a share by 10 to 60% of itself, and typically moves a centre by 0.1 eV, or by 0.3 for an early metal's d and 0.7 for a metal's p."}, "notes": ["Our DFT code projects the states on free atoms' orbitals, made orthogonal by Löwdin's method, and our own script averages over energy, so counts and shares are approximate.", "A shell's centre is the mean energy of the middle 80% of its filled states, over all its element's atoms, and its marks are the means around their 10% and 90% points. Its count includes its share of the bonds, so a formally empty shell has one too.", "In our tests against measurement (in arXiv:1505.05245 and arXiv:2007.11150), r²SCAN put the d states of Zn and Cd 1.6 to 3.2 eV too high.", "Energies are from the Fermi level, and states are counted down to −12 eV, or −17 for Zn 3d and Al 3p. A shell may have gaps between its marks, so its centre is a mean and needn't be a level. Weight in a distant band can pull a mark far out, and the centre too.", "Densities of states are of both spins, and are converged to about 5%, except beside narrow peaks and in dips. Those at the Fermi level are averaged over about 0.1 eV, so beside a steep edge they take in its tail.", "The rest of the states lies in shells that aren't named, such as most elements' outer s, or in no orbital, as between the atoms. Most metals' empty p shells aren't projected on, so their neighbours' counts and shares take in part of that weight."], "structure": {"origin_choice": 2, "cell": {"a": 5.895, "c": 11.711}, "sites": [["Rh", "4a", 0, 0.75, 0.125], ["Zn", "4b", 0, 0.25, 0.375], ["Al", "16f", 0.2384, 0, 0]], "relaxed_in": "r²SCAN", "starting_structure": "a calculated one from the Alexandria database"}, "values": {"filled_shells": {"Rh 4d": {"electrons_per_atom": 8.6, "centre_eV": -3.1, "lower_mark_eV": -4.8, "upper_mark_eV": -1.4}, "Zn 3d": {"electrons_per_atom": 9.9, "centre_eV": -7.96, "lower_mark_eV": -8.1, "upper_mark_eV": -7.7}, "Al 3p": {"electrons_per_atom": 2.2, "centre_eV": -3.43, "lower_mark_eV": -7.6, "upper_mark_eV": -0.6}}, "states_at_the_fermi_level_per_eV_per_atom": 0.37, "mean_states_per_eV_per_atom_in_ranges_from_the_fermi_level": {"−1.5 to 0 eV": 0.43, "−0.3 to 0 eV": 0.39, "0 to 0.3 eV": 0.33, "0 to 1.5 eV": 0.26}, "shares_at_the_fermi_level_percent": {"Al 3p": 66, "Rh 4d": 15, "Zn 3d": 1, "the rest": 19}, "states_at_the_fermi_level_per_eV_per_atom_of_its_element": {"Rh 4d": 0.32, "Zn 3d": 0.013, "Al 3p": 0.36}}, "ground_state": {"method": "r²SCAN", "program": "our DFT code", "energy_above_hull_meV_per_atom": 65, "magnetic_order": "none"}, "notes_on_the_results": {"notes": ["Within 1.5 eV of the Fermi level the density of states, per eV and atom and averaged over about 0.1 eV, is highest (0.48) at −1.40 eV. Within 1.5 eV of the Fermi level it is lowest (0.15) at the upper end of that range."]}, "run_times": {"this_property": ["Our DFT code, r²SCAN single point with density of states (12 atoms, 7×7×7 k-mesh, 13×13×13 k-mesh for the density of states): 21 s on 16 vCPUs (Intel Xeon)."]}}